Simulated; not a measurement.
{"formula": "Sc2SbSe", "space_group": "P-6m2", "property": "relaxed structure and formation energy", "method": {"name": "r²SCAN", "program": "dft", "known_error": "On compounds other than oxides and halides in our tests, it missed measured formation enthalpies by 0.06 eV per atom and volumes by 1.6% on average. Its competing phases and elements may have used any of our builds. Put on one zero, their energies agreed within 0.13 meV per atom in nine of ten, but about one magnetic run in fifty ended in another state."}, "notes": ["A learned potential took the relaxation's first steps, and DFT finished it. No distortion of lower symmetry was looked for, except any that an order of spins or orbitals brings, so the crystal may be unstable against one.", "The values with spin–orbit coupling rest on a further run, with no atom moved. All the others leave it out.", "The hull is built from a list of measured and predicted phases of these elements, in the same method. Most of those were relaxed by a learned potential and then loosely by DFT, which in a few left the potential's cell as it was.", "In our tests the cohesive energies of 22 transition metals missed by 0.4 eV per atom on average, and a compound carries its elements' errors in proportion.", "The states at the Fermi level are averaged over about 0.1 eV.", "The formation energy is relative to hcp Sc (ferromagnetic in r²SCAN, unlike the real metal; the moments lower that metal by about 40 meV per Sc atom), rhombohedral Sb and trigonal Se."], "structure": {"cell": {"a": 4.01, "c": 6.724}, "sites": [["Sc", "2g", 0, 0, 0.2569], ["Sb", "1c", "1/3", "2/3", 0], ["Se", "1f", "2/3", "1/3", 0.5]], "relaxed_in": "r²SCAN", "before_relaxation": {"source": "a calculated one from the Open Quantum Materials Database", "space_group": "P-6m2", "cell": {"a": 3.97, "c": 6.753}, "sites": [["Sc", "2g", 0, 0, 0.2596], ["Sb", "1c", "1/3", "2/3", 0], ["Se", "1f", "2/3", "1/3", 0.5]]}}, "values": {"formation_energy_eV_per_atom": -1.45, "energy_above_hull_meV_per_atom": 44, "cohesive_energy_eV_per_atom": 4.73, "band_gap_eV": 0.0, "states_at_fermi_level_per_eV_per_atom": 0.45, "unenhanced_sommerfeld_coefficient_mJ_per_K2_per_mol_of_atoms": 1.07, "density_g_per_cm3": 5.15, "volume_Å3_per_atom": 23.41, "magnetic_order": "none", "formation_energy_with_spin_orbit_eV_per_atom": -1.449, "band_gap_with_spin_orbit_eV": 0.0, "states_at_fermi_level_with_spin_orbit_per_eV_per_atom": 0.45, "dimensions_of_bonding": 3, "is_polar": false, "nearest_neighbours_Å": {"Sc–Se": 2.83, "Sc–Sb": 2.89}, "neighbours": {"Sc": "3 Se at 2.83 Å, 3 Sb at 2.89 Å and 2 Sc at 3.27 and 3.45 Å", "Sb": "6 Sc at 2.89 Å [trigonal prism]", "Se": "6 Sc at 2.83 Å [SeSc₆ trigonal prism]"}, "lowest_mixture_of_other_formulas": [{"formula": "Sc6Sb5Se", "space_group": "C2/m", "share_of_atoms": 0.6, "formation_energy_eV_per_atom": -1.242, "structure_is_from": "Alexandria"}, {"formula": "ScSe", "space_group": "P6_3/mmc", "share_of_atoms": 0.4, "formation_energy_eV_per_atom": -1.836, "structure_is_by_analogy": true}], "energy_above_that_mixture_meV_per_atom": 29}, "notes_on_the_results": {"notes": ["Through its 3 Se, Sc shares a face with 1 Sc, and corners with 12 Sc (Sc–Se–Sc 90 to 132°). That count leaves out Sb.", "The crystal lies 44 meV per atom above another structure of this formula, one built by analogy with a form of Sc₂SbS, in space group Pnma. That structure has a formation energy of −1.494 eV per atom and 23.4 Å³ per atom, and is listed with 16 atoms in its primitive cell. On its own mesh of k-points, that structure's gap is zero in r²SCAN.", "The ScSe in the mixture lies 33 meV per atom below a measured form, which is in space group Fm-3m (COD 1537916).", "No lower state came from starting with parallel or opposed spins. The first, coarse run had moments, which died in the relaxation."]}, "run_times": {"relaxation_and_ground_state": ["The learned potential PET-MAD, first guess at the structure, which DFT may not use (4 atoms): 12 s on 4 vCPUs (AMD EPYC).", "r²SCAN single point, 11 runs: from 6 s (4 atoms, 600 k-points, light settings) to 25 s (8 atoms, 300 k-points, spin-polarised, light settings) on 4 vCPUs (AMD EPYC), summing to 2.3 min.", "r²SCAN relaxation, 2 runs (4 atoms, 486 k-points, spin-polarised, 4 steps): 19 to 20 s each on 4 vCPUs (AMD EPYC).", "r²SCAN relaxation (4 atoms, 2,890 k-points, 4 steps): 12 s on 16 vCPUs (AMD EPYC).", "r²SCAN single point with band energies (4 atoms, 600 k-points, bands at 188 k-points): 14 s on 4 vCPUs (AMD EPYC).", "r²SCAN single point with density of states (4 atoms, 1,764 k-points): 16 s on 4 vCPUs (AMD EPYC).", "r²SCAN+SOC single point with density of states (4 atoms, 1,764 k-points): 21 s on 16 vCPUs (AMD EPYC).", "Together these used 24 vCPU-minutes."]}}